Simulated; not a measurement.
{"property": "hyperfine couplings of a paramagnetic defect, as ESR and ENDOR would see them", "host": "rutile TiO₂", "formula": "TiO2", "defect": "Tc on a site of Ti", "symbol": "Tc_Ti", "charge": 1, "spin_S": "1", "method": "Every coupling is calculated by DFT, and not measured, in the plane-wave PAW program VASP 6.6.1 (a patched build), with the tensors as in Szász, Hornos, Marsman and Gali (Phys. Rev. B 88, 075202). Each is under its method's name: the screened hybrid HSE06; DD-PBE0, an unscreened hybrid with a share of 1/ε∞ = 0.143 of exact exchange (with ε∞ from r²SCAN in our DFT code); the meta-GGA r²SCAN; or the GGA PBEsol. With less exact exchange a trapped carrier tends to spread further. The cell has 144 sites, on r²SCAN's lattice from our DFT code, with the Γ point alone, a cutoff of 400 eV and the PAW files O, Tc_sv_GW and Ti_sv. The starting structure and the spin came from an earlier search over sites, shapes and spins, in r²SCAN and HSE06 in our DFT code. HSE06 relaxed it at that spin, aiming at forces under 0.05 eV/Å. Each method was then made self-consistent at that one structure and spin, from HSE06's orbitals. The contact term includes VASP's perturbative term for the core's polarisation at O, Tc and Ti, which VASP finds with a GGA's potential in every method. No zero-field splitting is given, since this method can't give one for spins on heavier atoms or on separate anions. The calculation is scalar-relativistic, with no spin–orbit coupling, and so has no g shift and no orbital term. It has no vibrations either. Nuclear spins, moments and abundances are from EasySpin's table, after Stone (IAEA INDC(NDS)-0658 and 0650).", "lab_check": "For transition-metal guests' own nuclei, the method missed its check against 28 measured couplings: HSE06's median error in a coupling's size was 39%, with 8 within 30%. DD-PBE0's was 39%, r²SCAN's 51% and PBEsol's 48%. Even the 16 d³ and d⁵ ions of V to Fe, which have little orbital moment, were all too small in size in HSE06, by 30 to 57%. The 5 d⁷ and d⁸ ions of Co, Ni and Cu, whose orbital term is left out, were all too large, by 15 to 216%. For nuclei other than transition-metal guests' own, the method passed its check against 73 measured couplings of 45 centres: HSE06's median error in a coupling's size was 7%, with 65 within 30%. DD-PBE0's was 7%, r²SCAN's 10% and PBEsol's 19%. HSE06's median error in 16 measured quadrupole couplings' sizes was 8%, and 58 of 71 centres had the point group of their source's model. Signs weren't checked, and many of the measured values were read from abstracts or from others' tables. Another 8 measured centres have no finished calculation.", "known_error": "In tests in HSE06 on a few centres, the largest coupling of the atom with the most spin changed by up to 7% in a cell twice as large (5 centres, in SiC, AlN, Si₃N₄ and HfO₂), by up to 3% with a higher cutoff and finer grids (9 centres), and by under 1% when relaxed further (10). In the first two of those tests, weaker couplings changed by up to 11% and 6%. All of those were at the Γ point. For five more centres in smaller cells of InGaZnO₄, In₂O₃ and ZnO, three of them at a mean-value point, the higher cutoff and finer grids changed none by over 4%. In narrower gaps the spin reaches further, and the errors are larger: for Se⁺ in Si, in PBEsol, 512 sites on a mesh changed the nearest Si's coupling by about 20%, and a weaker one by over a factor of two. Each PAW file was tested on a few small radicals or free ions, against all-electron X2C in PySCF in the same functional, with the coupling's operator by our own code. Each isotope below has VASP's error in a for the worst test with s-like spin, and for the worst with pure p or d spin, whose a comes from polarisation alone, where there was such a test. Those errors are percentages of the all-electron HSE06 value, and a positive one lies on the side away from zero. With p or d spin, much of r²SCAN's and PBEsol's difference from HSE06 in a is this error in the core's treatment, so b and the atoms' spins compare the functionals more fairly. The field gradients weren't tested in that way. Quadrupole couplings of B, Zn, Ga, Ge and In may be somewhat off. Searching 47 defects again, with three times the random moves, found a state that was over 0.1 eV lower at 5 of their 154 stable charges (3%), all in oxides.", "definitions": "Couplings are for H = S·A·I, with the state's whole spin S, and include the sign of the isotope's magnetic moment. The isotropic part a is the contact term. The axial part b is half of the dipolar principal value of largest size, so an axial tensor has a + 2b along its axis and a − b across it. At g = 2, 28.0 MHz splits a line by 1 mT. Vzz is the electric field gradient's principal value of largest size, and η is |Vxx − Vyy|/|Vzz|. In the methods other than HSE06, b and Vzz are from the principal values whose axes lie nearest to HSE06's. An atom's spin is the net spin, in electrons, of all the space that is nearer to it than to any other atom, so a vacancy's is shared among its neighbours. The parts by angular momentum are those within its PAW sphere, which misses much of a diffuse orbital and can take in some of a neighbour's. Places are in Å from the defect's middle. They and the axes are in the Cartesian frame of the primitive cell below. A small v is a vacancy.", "notes": ["Spin lies in the d shell of Tc. Except in high-spin d⁵ and octahedral d³, the missing orbital term can change its couplings by up to a factor of three, or even their sign."], "structure_in_HSE06": {"in_words": "One Tc lies on a 6-fold site of Ti, with 6 O at 1.85 to 2.04 Å.", "atoms_as_element_x_y_z_spin": ["Tc 0.00 0.00 0.00 1.56", "O 1.31 1.31 0.00 0.06", "O 0.80 -0.95 1.43 0.04", "O -0.96 0.80 -1.43 0.04", "O -0.96 0.87 1.51 0.09", "O 0.87 -0.96 -1.51 0.09", "O -1.44 -1.45 0.00 0.02"]}, "spin_on_all_atoms_by_element": {"HSE06": {"O": 0.35, "Tc": 1.56, "Ti": 0.1}, "DD-PBE0": {"O": 0.38, "Tc": 1.49, "Ti": 0.13}, "r²SCAN": {"O": 0.36, "Tc": 1.49, "Ti": 0.15}, "PBEsol": {"O": 0.44, "Tc": 1.34, "Ti": 0.22}}, "isotopes": {"⁹⁹Tc": {"I": "9/2", "γ/2π_MHz/T": 9.629, "Q_barn": -0.129, "natural_abundance_percent": 0.0, "tests_on_radicals": {"with pure d spin": {"all_electron_a_in_HSE06_MHz": -621, "VASP's_error_percent": {"HSE06": 1, "r²SCAN": 2, "PBEsol": 0}}}}, "¹⁷O": {"I": "5/2", "γ/2π_MHz/T": -5.774, "Q_barn": -0.0256, "natural_abundance_percent": 0.038, "tests_on_radicals": {"with s-like spin": {"all_electron_a_in_HSE06_MHz": -275, "VASP's_error_percent": {"HSE06": 3, "r²SCAN": 15, "PBEsol": 6}}, "with pure p spin": {"all_electron_a_in_HSE06_MHz": -58.8, "VASP's_error_percent": {"HSE06": 5, "r²SCAN": 69, "PBEsol": 19}}, "VASP's_error_in_b_in_HSE06_percent": 2}}, "⁴⁷Ti": {"I": "5/2", "γ/2π_MHz/T": -2.404, "Q_barn": 0.302, "natural_abundance_percent": 7.44, "tests_on_radicals": {"with pure d spin": {"all_electron_a_in_HSE06_MHz": 54.8, "VASP's_error_percent": {"HSE06": 21, "r²SCAN": -7}}, "with s-like spin": {"all_electron_a_in_HSE06_MHz": -40.1, "VASP's_error_percent": {"HSE06": -18, "r²SCAN": 28, "PBEsol": -20}}, "VASP's_error_in_b_in_HSE06_percent": 6}}}, "about_the_shells": "No symmetry was imposed on the runs. The approximate point group has those of the crystal's operations that keep the nearby atoms within 0.07 Å (0.2 Å in a flexible network, if its bonds match), and the main spins and their couplings within 15%, in HSE06 or on a mesh if one was run. Spins and tensors are averaged over it, since the supercell and its k-point often have less symmetry than the defect. Where they split like nuclei by more than that, the group found is too low. A shell is the nuclei of one element that lie about as far from the defect's middle and whose principal values match within about 5% of the largest, by symmetry or by chance. Its values are their mean, and its place, neighbours and axis are those of one of them. Only the defect's own atoms, those with the most spin and the most strongly coupled are given, and none that lies nearly as close to the defect's image in the next cell. The values are for one frozen structure, whose spin can be gathered on fewer atoms than ESR finds. A real centre that hops or tunnels between like distortions shows their average, and one on another of the host's sites may differ.", "approximate_point_group": "C2", "shells": [{"nucleus": "⁹⁹Tc", "count": 1, "role": "the defect's own and the one with the most spin in HSE06", "place_Å": "0.00 0.00 0.00", "neighbours": "6 O at 1.85 to 2.04 Å", "spin_on_each_atom": {"HSE06": 1.558, "DD-PBE0": 1.494, "r²SCAN": 1.493, "PBEsol": 1.342}, "spin_in_its_sphere_in_HSE06": {"s": 0.007, "p": 0.005, "d": 1.514, "f": 0.002}, "isotropic_a_MHz": {"HSE06": -331, "DD-PBE0": -304, "r²SCAN": -318, "PBEsol": -205}, "core's_part_of_a_in_HSE06_MHz": -81.1, "axial_b_MHz": {"HSE06": 65.5, "DD-PBE0": 63.1, "r²SCAN": 57.9, "PBEsol": 58.0}, "principal_values_in_HSE06_MHz": [-401, -392, -200], "axis_of_b_in_HSE06": "-0.46 0.46 0.76", "quadrupole_coupling_eQVzz/h_MHz": {"HSE06": 30.7, "DD-PBE0": 28.7, "r²SCAN": 27.5, "PBEsol": 24.6}, "η_in_HSE06": 0.65}, {"nucleus": "¹⁷O", "count": 1, "place_Å": "1.31 1.31 0.00", "from_the_nearest_atom_with_the_most_spin_Å": 1.85, "neighbours": "1 Tc at 1.85 Å and 2 Ti at 2.08 Å", "spin_on_each_atom": {"HSE06": 0.061, "DD-PBE0": 0.065, "r²SCAN": 0.06, "PBEsol": 0.07}, "spin_in_its_sphere_in_HSE06": {"p": 0.031}, "isotropic_a_MHz": {"HSE06": 0.38, "DD-PBE0": 0.62, "r²SCAN": -2.33, "PBEsol": 1.25}, "core's_part_of_a_in_HSE06_MHz": 3.01, "axial_b_MHz": {"HSE06": -7.21, "DD-PBE0": -7.01, "r²SCAN": -6.73, "PBEsol": -6.37}, "principal_values_in_HSE06_MHz": [-14.0, 9.49, 5.69], "axis_of_b_in_HSE06": "-0.48 0.48 0.73", "quadrupole_coupling_eQVzz/h_MHz": {"HSE06": 2.64, "DD-PBE0": 2.39, "r²SCAN": 2.33, "PBEsol": 1.92}, "η_in_HSE06": 0.87}, {"nucleus": "¹⁷O", "count": 2, "place_Å": "0.80 -0.95 1.43", "from_the_nearest_atom_with_the_most_spin_Å": 1.9, "neighbours": "1 Tc at 1.90 Å and 2 Ti at 2.03 to 2.07 Å", "spin_on_each_atom": {"HSE06": 0.035, "DD-PBE0": 0.042, "r²SCAN": 0.038, "PBEsol": 0.055}, "spin_in_its_sphere_in_HSE06": {"p": 0.01}, "isotropic_a_MHz": {"HSE06": 1.04, "DD-PBE0": 0.9, "r²SCAN": -1.43, "PBEsol": 1.12}, "core's_part_of_a_in_HSE06_MHz": 1.17, "axial_b_MHz": {"HSE06": -6.19, "DD-PBE0": -6.1, "r²SCAN": -6.03, "PBEsol": -5.84}, "principal_values_in_HSE06_MHz": [-11.3, 10.4, 4.06], "axis_of_b_in_HSE06": "-0.55 0.56 0.62", "quadrupole_coupling_eQVzz/h_MHz": {"HSE06": -1.79, "DD-PBE0": -1.64, "r²SCAN": -1.59, "PBEsol": -1.38}, "η_in_HSE06": 0.29}, {"nucleus": "¹⁷O", "count": 2, "place_Å": "-0.96 0.87 1.51", "from_the_nearest_atom_with_the_most_spin_Å": 1.99, "neighbours": "2 Ti at 1.95 to 1.96 Å and 1 Tc at 1.99 Å", "spin_on_each_atom": {"HSE06": 0.089, "DD-PBE0": 0.091, "r²SCAN": 0.092, "PBEsol": 0.095}, "spin_in_its_sphere_in_HSE06": {"s": 0.001, "p": 0.053}, "isotropic_a_MHz": {"HSE06": -1.37, "DD-PBE0": -0.75, "r²SCAN": -4.84, "PBEsol": 0.42}, "core's_part_of_a_in_HSE06_MHz": 4.81, "axial_b_MHz": {"HSE06": 3.79, "DD-PBE0": 3.68, "r²SCAN": 3.28, "PBEsol": 3.46}, "principal_values_in_HSE06_MHz": [-7.29, 6.21, -3.03], "axis_of_b_in_HSE06": "-0.53 0.32 0.78", "quadrupole_coupling_eQVzz/h_MHz": {"HSE06": -3.04, "DD-PBE0": -2.85, "r²SCAN": -2.75, "PBEsol": -2.51}, "η_in_HSE06": 0.9}, {"nucleus": "⁴⁷Ti", "count": 2, "place_Å": "-0.06 0.00 3.01", "from_the_nearest_atom_with_the_most_spin_Å": 3.01, "neighbours": "6 O at 1.88 to 2.03 Å", "spin_on_each_atom": {"HSE06": 0.007, "DD-PBE0": 0.011, "r²SCAN": 0.012, "PBEsol": 0.018}, "spin_in_its_sphere_in_HSE06": {"s": 0.003, "p": 0.002, "d": 0.004}, "isotropic_a_MHz": {"HSE06": -4.83, "DD-PBE0": -5.04, "r²SCAN": -5.45, "PBEsol": -5.4}, "core's_part_of_a_in_HSE06_MHz": 0.13, "axial_b_MHz": {"HSE06": -0.4, "DD-PBE0": -0.4, "r²SCAN": -0.37, "PBEsol": -0.4}, "principal_values_in_HSE06_MHz": [-5.63, -4.68, -4.18], "axis_of_b_in_HSE06": "-0.05 0.04 1.00", "quadrupole_coupling_eQVzz/h_MHz": {"HSE06": -18.6, "DD-PBE0": -17.7, "r²SCAN": -17.5, "PBEsol": -15.3}, "η_in_HSE06": 0.1}, {"nucleus": "¹⁷O", "count": 1, "place_Å": "-1.44 -1.45 0.00", "from_the_nearest_atom_with_the_most_spin_Å": 2.04, "neighbours": "2 Ti at 1.94 Å and 1 Tc at 2.04 Å", "spin_on_each_atom": {"HSE06": 0.024, "DD-PBE0": 0.025, "r²SCAN": 0.024, "PBEsol": 0.026}, "spin_in_its_sphere_in_HSE06": {"p": 0.006}, "isotropic_a_MHz": {"HSE06": 1.25, "DD-PBE0": 1.15, "r²SCAN": -0.34, "PBEsol": 1.47}, "core's_part_of_a_in_HSE06_MHz": 0.66, "axial_b_MHz": {"HSE06": -1.81, "DD-PBE0": -1.75, "r²SCAN": -1.68, "PBEsol": -1.63}, "principal_values_in_HSE06_MHz": [3.39, 2.72, -2.37], "axis_of_b_in_HSE06": "-0.49 0.49 0.73", "quadrupole_coupling_eQVzz/h_MHz": {"HSE06": -2.76, "DD-PBE0": -2.58, "r²SCAN": -2.42, "PBEsol": -2.31}, "η_in_HSE06": 0.54}, {"nucleus": "⁴⁷Ti", "count": 2, "place_Å": "2.24 -2.43 1.48", "from_the_nearest_atom_with_the_most_spin_Å": 3.63, "neighbours": "6 O at 1.91 to 2.07 Å", "spin_on_each_atom": {"HSE06": 0.011, "DD-PBE0": 0.013, "r²SCAN": 0.015, "PBEsol": 0.019}, "spin_in_its_sphere_in_HSE06": {"s": 0.001, "p": 0.001, "d": 0.01}, "isotropic_a_MHz": {"HSE06": -1.68, "DD-PBE0": -1.79, "r²SCAN": -2.11, "PBEsol": -2.03}, "core's_part_of_a_in_HSE06_MHz": 0.29, "axial_b_MHz": {"HSE06": -0.28, "DD-PBE0": -0.3, "r²SCAN": -0.3, "PBEsol": -0.34}, "principal_values_in_HSE06_MHz": [-2.24, -1.41, -1.39], "axis_of_b_in_HSE06": "-0.68 0.70 -0.20", "quadrupole_coupling_eQVzz/h_MHz": {"HSE06": -22.9, "DD-PBE0": -22.0, "r²SCAN": -21.9, "PBEsol": -20.0}, "η_in_HSE06": 0.68}, {"nucleus": "⁴⁷Ti", "count": 2, "place_Å": "-2.37 2.24 1.47", "from_the_nearest_atom_with_the_most_spin_Å": 3.58, "neighbours": "6 O at 1.93 to 1.99 Å", "spin_on_each_atom": {"HSE06": 0.012, "DD-PBE0": 0.016, "r²SCAN": 0.018, "PBEsol": 0.026}, "spin_in_its_sphere_in_HSE06": {"s": 0.001, "p": 0.001, "d": 0.011}, "isotropic_a_MHz": {"HSE06": -1.11, "DD-PBE0": -1.17, "r²SCAN": -1.47, "PBEsol": -1.29}, "core's_part_of_a_in_HSE06_MHz": 0.32, "axial_b_MHz": {"HSE06": -0.22, "DD-PBE0": -0.24, "r²SCAN": -0.24, "PBEsol": -0.29}, "principal_values_in_HSE06_MHz": [-1.54, -0.96, -0.82], "axis_of_b_in_HSE06": "0.71 -0.67 -0.20", "quadrupole_coupling_eQVzz/h_MHz": {"HSE06": -17.8, "DD-PBE0": -16.9, "r²SCAN": -16.7, "PBEsol": -14.9}, "η_in_HSE06": 0.29}], "agreement_between_methods": {"about": "Each is against HSE06. The overlap is 1 − Σ|s − s′|/Σ(|s| + |s′|) over all atoms, and is 1 where their spins are the same. The counts and the mean are over the shells above that have a principal value of 5 MHz or more in HSE06, and the mean is of the changes' sizes, in the principal value whose axis lies nearest to that of HSE06's largest.", "DD-PBE0": {"overlap_of_the_atoms'_spins": 0.97, "shells_with_the_same_sign_of_a": "5 of 5", "same_strongest_shell": true, "mean_change_in_the_largest_principal_value_percent": 6}, "r²SCAN": {"overlap_of_the_atoms'_spins": 0.96, "shells_with_the_same_sign_of_a": "3 of 5", "same_strongest_shell": true, "mean_change_in_the_largest_principal_value_percent": 16}, "PBEsol": {"overlap_of_the_atoms'_spins": 0.89, "shells_with_the_same_sign_of_a": "4 of 5", "same_strongest_shell": true, "mean_change_in_the_largest_principal_value_percent": 22}}, "host_crystal": {"space_group": "P4_2/mnm", "primitive_cell_Å": ["0.0000 0.0000 2.9532", "4.5962 0.0000 0.0000", "0.0000 4.5962 0.0000"], "supercell_matrix": [[3, 0, 2], [-3, 2, 0], [-3, 0, 2]], "nearest_image_Å": 12.8}, "run_times": ["a rough start in PBEsol or PBEsol+U, an HSE06 relaxation, and the couplings in HSE06 and then in the three other methods, in VASP (144 atoms): 9,153 s on 16 vCPUs (AMD EPYC)."]}